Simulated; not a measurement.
{"formula": "Sr2Ir4ZnSn3", "space_group": "P-4m2", "property": "electric field gradients and quadrupole couplings", "method": {"name": "r²SCAN", "program": "dft", "known_error": "These runs use's own PAW data, which differ from the ground state's."}, "notes": ["The gradients are for atoms at rest. Vzz is the tensor's principal value of largest size. A coupling is the size of eQVzz/h, for the isotope's tabulated quadrupole moment Q (Stone, IAEA, INDC(NDS)-0833, 2021). A site's number counts its element's sites in the structure's order.", "Spin–orbit coupling is left out, which can move the gradients at and beside Ir and Sn. In our tests it moved some heavy elements' by next to nothing, and Bi's in Bi₂Se₃ by over half."], "caution": "Some of these results are doubtful; see the notes after them.", "structure": {"cell": {"a": 4.43, "c": 10.913}, "sites": [["Sr", "2g", 0, 0.5, 0.2518], ["Ir", "1a", 0, 0, 0], ["Ir", "1b", 0.5, 0.5, 0], ["Ir", "2g", 0, 0.5, 0.6281], ["Zn", "1c", 0.5, 0.5, 0.5], ["Sn", "1d", 0, 0, 0.5], ["Sn", "2g", 0, 0.5, 0.8698]], "relaxed_in": "r²SCAN", "starting_structure": "a calculated one from the Alexandria database"}, "values": {"sites": {"Sr": {"Vzz_1e21_V_per_m2": 1.3, "asymmetry": 0.6, "isotope": "87Sr", "quadrupole_coupling_size_MHz": 9.58, "highest_NQR_line_MHz": 1.55}, "Ir1": {"Vzz_1e21_V_per_m2": 11.1, "asymmetry": 0.0, "Vzz_axis": "along c", "isotope": "191Ir", "quadrupole_coupling_size_MHz": 219, "highest_NQR_line_MHz": 109}, "Ir2": {"Vzz_1e21_V_per_m2": 11.2, "asymmetry": 0.0, "Vzz_axis": "along c", "isotope": "191Ir", "quadrupole_coupling_size_MHz": 222, "highest_NQR_line_MHz": 111}, "Ir3": {"Vzz_1e21_V_per_m2": -12.3, "asymmetry": 0.7, "Vzz_axis": "along c (towards a neighbouring Sn)", "isotope": "191Ir", "quadrupole_coupling_size_MHz": 242, "highest_NQR_line_MHz": 130}, "Zn": {"Vzz_1e21_V_per_m2": 1.22, "asymmetry": 0.0, "isotope": "67Zn", "quadrupole_coupling_size_MHz": 3.61, "highest_NQR_line_MHz": 1.08}, "Sn1": {"Vzz_1e21_V_per_m2": -4.53, "asymmetry": 0.0}, "Sn2": {"Vzz_1e21_V_per_m2": -7.16, "asymmetry": 0.03}}}, "ground_state": {"method": "r²SCAN", "program": "dft", "energy_above_hull_meV_per_atom": 15, "magnetic_order": "none"}, "notes_on_the_results": {"notes": ["By Löwdin's projections in the DFT code, Ir1's d orbitals hold 8.20 electrons, and dxy + dx²−y² − (dxz + dyz)/2 − dz² is −0.19, with z along the axis of Vzz; Ir2's d orbitals hold 8.20 electrons, and dxy + dx²−y² − (dxz + dyz)/2 − dz² is −0.20, with z along the axis of Vzz; Ir3's d orbitals hold 8.40 electrons, and dxy + dx²−y² − (dxz + dyz)/2 − dz² is +0.09, with z along the axis of Vzz. These counts move charge from anions to cations, so they compare only between sites with like neighbours, and to about 0.03 electron. A positive imbalance makes Vzz more positive, but uneven p orbitals, which aren't counted, often outweigh it.", "The gradient at Ir1, Ir2 and Ir3 is less sure than the known error says.", "At Sr, Zn, Sn1 and Sn2, a coarser mesh of k-points may change the gradient by up to a quarter, or by 0.04 × 10²¹ V/m² where it is small."]}, "run_times": {"this_property": ["r²SCAN single point with electric field gradients (10 atoms, 1,960 k-points): 6.1 min on 4 vCPUs (Intel Xeon).", "r²SCAN single point with electric field gradients on a coarser k-mesh as a check (10 atoms, 800 k-points): 86 s on 4 vCPUs (Intel Xeon).", "r²SCAN single point (10 atoms, 384 k-points): 43 s on 4 vCPUs (AMD EPYC).", "Together these used 33 vCPU-minutes."]}}